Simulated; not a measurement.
{"material": "amorphous Ge₃₆Si₁₇As₁₆Te₃₁", "nominal_atomic_percent": {"As": 16.0, "Ge": 36.0, "Si": 17.0, "Te": 31.0}, "how_its_cells_were_made": "A learned potential (a NEP) cooled 6 melts of about 100 atoms (starting temperature 1200 K) at 0.7 K/ps, under 0.3 GPa, and another, PET-MAD, annealed them. VASP, in r²SCAN+rVV10 without spin, then relaxed each glass's atoms and volume at 0 K. The melts were cooled under a load, which was chosen to bring six trial glasses near their measured densities. So fast a quench leaves more disorder than a real glass has, and the composition may really crystallise or unmix.", "cell": "Number 4 of 6. One cell's values scatter about the glass's.", "atoms_in_the_cell": {"As": 16, "Ge": 36, "Si": 17, "Te": 31}, "structure": {"method": "A learned potential's quench, last relaxed in r²SCAN+rVV10 by our DFT code.", "cubic_cell_side_angstrom": 13.952, "positions_angstrom": {"As": [[10.26, 3.52, 5.06], [10.22, 11.45, 5.12], [2.58, 10.63, 9.42], [9.71, 2.97, 2.71], [6.11, 10.41, 5.98], [1.56, 11.78, 1.39], [6.35, 3.19, 4.63], [6.99, 5.41, 12.42], [8.79, 7.31, 13.2], [7.96, 3.09, 8.18], [12.13, 10.03, 2.33], [2.96, 11.9, 4.72], [13.21, 9.55, 10.33], [1.75, 6.35, 10.19], [4.19, 10.62, 12.92], [4.02, 7.19, 10.56]], "Ge": [[10.92, 6.43, 0.51], [13.86, 13.4, 11.22], [6.28, 12.29, 9.66], [12.49, 8.06, 4.92], [9.08, 9.3, 7.82], [13.1, 12.1, 1.44], [9.88, 11.01, 2.72], [1.81, 10.47, 13.32], [5.0, 5.25, 5.18], [4.48, 8.57, 2.47], [4.73, 6.1, 2.74], [3.11, 1.81, 6.01], [0.97, 0.66, 6.67], [8.47, 0.79, 2.46], [8.19, 12.85, 8.15], [8.34, 11.63, 13.15], [3.7, 2.82, 13.41], [0.91, 11.17, 11.15], [2.14, 5.44, 3.62], [0.36, 2.39, 2.87], [8.04, 9.38, 2.63], [4.97, 6.81, 12.8], [7.15, 13.56, 4.22], [10.76, 1.14, 10.03], [9.43, 12.86, 1.13], [8.94, 7.84, 4.36], [10.06, 11.43, 11.33], [1.22, 4.83, 5.89], [11.53, 13.51, 0.02], [6.87, 1.69, 10.4], [10.35, 7.75, 11.32], [1.23, 8.09, 8.34], [0.52, 0.69, 9.15], [7.6, 9.35, 0.15], [9.53, 4.55, 9.58], [11.99, 8.75, 0.25]], "Si": [[11.54, 9.68, 12.0], [0.09, 7.55, 11.38], [4.15, 9.54, 10.82], [5.96, 10.21, 3.55], [8.09, 3.99, 5.97], [4.46, 12.17, 6.55], [7.43, 3.64, 2.6], [5.21, 8.86, 0.13], [9.24, 1.1, 8.09], [2.2, 9.72, 5.37], [0.75, 12.57, 5.38], [0.62, 1.05, 12.93], [10.36, 9.16, 5.79], [3.99, 12.47, 8.89], [11.5, 13.31, 11.54], [9.91, 11.32, 8.89], [7.97, 11.95, 5.84]], "Te": [[1.44, 3.24, 12.01], [6.51, 9.7, 9.89], [12.8, 2.72, 9.4], [11.99, 12.57, 8.27], [10.23, 0.95, 5.82], [13.37, 6.31, 7.13], [12.5, 1.96, 0.2], [12.17, 5.84, 11.86], [5.15, 3.6, 11.26], [10.84, 6.29, 3.53], [7.36, 6.48, 6.23], [9.16, 2.63, 11.64], [3.46, 8.04, 6.76], [3.23, 0.79, 9.7], [3.04, 3.93, 7.58], [7.26, 6.01, 1.86], [5.55, 0.56, 6.26], [6.51, 13.3, 12.1], [13.9, 5.04, 2.23], [10.66, 7.44, 8.74], [0.68, 8.08, 13.81], [2.51, 0.13, 0.41], [3.4, 5.43, 0.39], [6.65, 1.91, 0.93], [13.56, 2.67, 5.63], [5.69, 12.41, 2.32], [1.85, 8.71, 3.06], [7.33, 6.12, 9.91], [3.13, 2.67, 3.48], [0.01, 10.43, 6.54], [13.1, 13.52, 3.66]]}}, "density": {"method": "The volume that VASP's r²SCAN+rVV10 gave after the learned potential's quench.", "known_error": "It was about 4% under the measured density in 32 chalcogenide glasses and films.", "g_per_cm3": 5.04}, "thermal_conductivity": {"method": "Calculated by the harmonic theory of Allen and Feldman, in r²SCAN+rVV10 without spin, by our plane-wave PAW DFT code. That relaxed the cell's atoms again at its volume, to 0.003 eV/Å, and found its force constants by perturbation theory, at 300 eV and Γ. They were interpolated to 4×4×4 wavevectors. The long-ranged forces of the Born charges are left out in this cell, where the filled and empty levels at that k-point, which may be a defect's, lie within 0.5 eV, and the levels there are smeared by 0.05 eV. A mode's diffusivity sums its couplings to the others by the heat flux, and we gave that sum's delta function a Gaussian's standard deviation of 0.44 meV, which is four spacings of the lower half of the modes. The modes have Bose–Einstein statistics, and the structure is frozen at every temperature. Anharmonicity, the long free paths of sound waves, any electrons' heat and a film's interfaces are left out.", "known_error": "It usually reads low, and it failed its check on changes. For about 35 chalcogenide glasses and films at room temperature, it gave a median of about 0.75 of the measured value, and 0.6 to 1.15 for eight in ten. Most bulk selenides read about 0.7, as did Ge₂Sb₂Te₅, the best-measured film, while one laboratory's films and two Te-rich glasses mostly read high. It followed the changes among bulk Ge–Ga–Se glasses, but among like tellurides it did worse than assuming none. Other temperatures are unchecked, and many such glasses soften or crystallise below 600 K.", "at_300_k_w_per_m_k": 0.187, "along_x_y_and_z_at_300_k_w_per_m_k": [0.192, 0.169, 0.199], "by_temperature_w_per_m_k": {"100 K": 0.167, "150 K": 0.178, "200 K": 0.183, "250 K": 0.185, "300 K": 0.187, "400 K": 0.188, "500 K": 0.189, "600 K": 0.189}}, "run_times": ["r²SCAN+rVV10 relaxation, perturbation theory and Allen–Feldman sums in our DFT code (100 atoms): 701 s on 16 vCPUs (AMD EPYC)."]}